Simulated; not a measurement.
{"material": "ZnO with Be on 41.7% of the cation sites, stress-free", "wanted": "its permittivity, stiffness and piezoelectric constants", "series": ["ZnO with 20 X on cation sites, in a cell of 48 formula units, stress-free: the element X changes", "ZnO with n Be on cation sites, in a cell of 48 formula units, stress-free: the number n changes"], "method": "Plane-wave PAW DFT in our DFT code, at 0 K, in a neutral periodic cell of 48 formula units, Zn28Be20O48, with a smooth cutoff centred at 570 eV (510 in HSE06). Structures were searched with the learned potential PET-MAD, and relaxed on the forces of r²SCAN+rVV10. The cations are in one fixed quasi-random arrangement. The cell's a and c are relaxed, and it keeps its hexagonal shape. Values in r²SCAN, PBEsol, LDA and HSE06 are each relaxed again in that functional, on its own lattice. Gaps are between the last filled and the first empty level on four k-points that include Γ, after a search for lower electronic states. Optical permittivities and Born charges are by perturbation theory, on k-points that our DFT code refines. The ions' harmonic response, the stiffness and the Berry phases are by finite differences on a shifted 2×2×2 k-mesh, and in HSE06 on those four points.", "definitions": "Permittivities are relative and at fixed strain, stiffnesses are at fixed field, and piezoelectric constants are the proper ones. All are those of one domain, with no part from moving walls, hopping defects or a change of phase. Axis 3 is c, from a cation to the anion that it bonds along c, and the tensors are averaged about it. d33f = e33/C33 and e31f = e31 − e33·C13/C33 are a clamped film's, kt² = e33²/(e33² + ε₀·ε33·C33), and the sound speed is the longitudinal one at open circuit. The effective polar frequency is that at which one vibration with all the Born charges' strength would give the ions' part of the permittivity. The shifts are means along axis 3, for a field or a strain along it, and linearity is tested only there. Coordinations are Hoppe's effective ones.", "known_errors": ["Mean errors of r²SCAN+rVV10 against measurements at room temperature, with marks that were set beforehand: undoped wurtzites' stiffness, 5% on 15 values (mark 10%); undoped wurtzites' piezoelectric constants, 17% on 6 values (mark 20%); undoped wurtzites' static permittivity, 8% on 5 values (mark 15%); d33 in wurtzite alloys other than AlScN, 57% on 4 values (mark 30%), which misses; their gain in d33, 37% on 6 changes with doping (mark 50%); wurtzites' optical permittivity, 12% on 11 values (mark 10%) and 37% on 5 changes with doping (mark 50%), which misses.", "For ZnO and its alloys alone, the sizes were off by these amounts: static permittivity +12 to +18% (2 values); constants e +9 to +43% (3 values); constants d +71 to +122% (2 values); stiffness −19 to +14% (5 values); optical permittivity +13 to +20% (7 values).", "Most alloys' measured values are films' or resonators', and laboratories differ by up to about half, so that error may not all be the method's. Strained films, GaN's piezoelectric constants and hosts other than AlN, GaN and ZnO weren't checked against measurements.", "Against denser k-meshes, in three alloys, the semilocal permittivities, stiffnesses and e33 moved by 0.2% at most, and the shears' e by under 2%.", "In 8 polar cells VASP, along our DFT code's patterns of shifts, differed on average by 12.6% in the ions' part of ε33, 1.2% in e33 and 0.3% in C33.", "In 12 nitride alloys, the standard deviation between two or three quasi-random arrangements was 0 to 8% in e33, 1 to 12% in d33f and 0 to 5% in ε33."], "phases": {"wurtzite": {"static_permittivity_33": {"r²SCAN+rVV10": 9.31, "r²SCAN": 9.52, "PBEsol": 9.85, "LDA": 9.22, "HSE06": 9.56}, "static_permittivity_11": {"r²SCAN+rVV10": 8.87, "r²SCAN": 9.11, "PBEsol": 9.31, "LDA": 8.72, "HSE06": 9.43}, "optical_permittivity_33": {"r²SCAN+rVV10": 3.73, "r²SCAN": 3.71, "PBEsol": 4.09, "LDA": 4.01, "HSE06": 3.5}, "optical_permittivity_11": {"r²SCAN+rVV10": 3.64, "r²SCAN": 3.62, "PBEsol": 3.98, "LDA": 3.91, "HSE06": 3.42}, "e33_C_per_m2": {"r²SCAN+rVV10": 0.86, "r²SCAN": 0.75, "PBEsol": 0.82, "LDA": 0.92, "HSE06": 0.57}, "e31_C_per_m2": {"r²SCAN+rVV10": -0.53, "r²SCAN": -0.5, "PBEsol": -0.52, "LDA": -0.56, "HSE06": -0.45}, "e15_C_per_m2": {"r²SCAN+rVV10": -0.36, "r²SCAN": -0.32, "PBEsol": -0.35, "LDA": -0.4, "HSE06": -0.21}, "d33_pm_per_V": {"r²SCAN+rVV10": 5.6, "r²SCAN": 5.1, "PBEsol": 5.5, "LDA": 5.6, "HSE06": 4.2}, "d31_pm_per_V": {"r²SCAN+rVV10": -3.0, "r²SCAN": -2.8, "PBEsol": -3.0, "LDA": -3.0, "HSE06": -2.4}, "d15_pm_per_V": {"r²SCAN+rVV10": -6.0, "r²SCAN": -5.1, "PBEsol": -6.0, "LDA": -6.4, "HSE06": -3.4}, "d33f_pm_per_V": {"r²SCAN+rVV10": 3.06, "r²SCAN": 2.74, "PBEsol": 3.01, "LDA": 3.09, "HSE06": 2.19}, "e31f_C_per_m2": {"r²SCAN+rVV10": -0.9, "r²SCAN": -0.81, "PBEsol": -0.86, "LDA": -0.94, "HSE06": -0.69}, "thickness_coupling_kt2_percent": {"r²SCAN+rVV10": 3.1, "r²SCAN": 2.4, "PBEsol": 2.8, "LDA": 3.4, "HSE06": 1.4}, "C33_GPa": {"r²SCAN+rVV10": 281, "r²SCAN": 273, "PBEsol": 273, "LDA": 299, "HSE06": 259}, "C11_GPa": {"r²SCAN+rVV10": 266, "r²SCAN": 262, "PBEsol": 254, "LDA": 275, "HSE06": 259}, "C12_GPa": {"r²SCAN+rVV10": 131, "r²SCAN": 127, "PBEsol": 124, "LDA": 136, "HSE06": 123}, "C13_GPa": {"r²SCAN+rVV10": 119, "r²SCAN": 115, "PBEsol": 112, "LDA": 123, "HSE06": 110}, "C44_GPa": {"r²SCAN+rVV10": 61, "r²SCAN": 62, "PBEsol": 59, "LDA": 62, "HSE06": 63}, "sound_speed_along_c_km_per_s": {"r²SCAN+rVV10": 7.55, "r²SCAN": 7.45, "PBEsol": 7.44, "LDA": 7.69, "HSE06": 7.23}, "gap_eV": {"r²SCAN+rVV10": 2.67, "r²SCAN": 2.7, "PBEsol": 2.1, "LDA": 2.26, "HSE06": 3.99}, "lattice_constants_A": {"r²SCAN+rVV10": [2.998, 4.858], "r²SCAN": [3.006, 4.87], "PBEsol": [3.001, 4.87], "LDA": [2.966, 4.818], "HSE06": [3.012, 4.869]}, "what_explains_them_in_r²SCAN+rVV10": {"c_over_a": 1.62, "mean_u": 0.3777, "least_and_most_buckling_of_a_column_A": [0.46, 0.8], "volume_per_cation_site_A3": 18.9, "density_g_per_cm3": 5.085, "by_element": {"Zn": {"coordination": 4.0, "bond_A": 1.948, "bader_charge_e": 1.28, "born_charge_11_33_e": [2.0, 2.09], "shift_against_O_pm_per_MV_per_cm": 0.31, "shift_against_O_pm_per_percent_of_strain": 1.44}, "Be": {"coordination": 3.9, "bond_A": 1.682, "bader_charge_e": 1.76, "born_charge_11_33_e": [1.92, 1.95], "shift_against_O_pm_per_MV_per_cm": 0.25, "shift_against_O_pm_per_percent_of_strain": -0.02}, "O": {"coordination": 3.3, "bond_A": 1.781, "bader_charge_e": -1.48, "born_charge_11_33_e": [-1.97, -2.03]}}, "largest_shear_stress_that_the_held_shape_leaves_GPa": 1.0, "effective_polar_frequency_11_33_per_cm": [473, 471], "ions'_part_of_the_permittivity_33": {"linear": 5.57, "between fields of ±1 MV/cm": 5.58}, "with_the_ions_clamped": {"e33_C_per_m2": -0.63, "C33_GPa": 387}, "ions'_part_of_e33_C_per_m2": {"linear": 1.49, "between strains of ±0.5%": 1.49}}}}, "changes": {"from": "ZnO, stress-free", "the wurtzite phase's static permittivity along c": {"r²SCAN+rVV10": -0.21, "r²SCAN": -0.13, "PBEsol": -1.01, "LDA": -0.89, "HSE06": 0.52, "methods_agree_on_the_sign": "no"}, "the wurtzite phase's e33, in C/m²": {"r²SCAN+rVV10": -0.47, "r²SCAN": -0.51, "PBEsol": -0.43, "LDA": -0.4, "HSE06": -0.59, "methods_agree_on_the_sign": "yes"}, "the wurtzite phase's d33 with its plane clamped, in pm/V": {"r²SCAN+rVV10": -2.89, "r²SCAN": -2.97, "PBEsol": -2.74, "LDA": -2.42, "HSE06": -3.11, "methods_agree_on_the_sign": "yes"}, "the wurtzite phase's thickness coupling kt², in %": {"r²SCAN+rVV10": -5.5, "r²SCAN": -5.4, "PBEsol": -4.1, "LDA": -4.1, "HSE06": -5.7, "methods_agree_on_the_sign": "yes"}, "the wurtzite phase's C33, in GPa": {"r²SCAN+rVV10": 58, "r²SCAN": 52, "PBEsol": 56, "LDA": 60, "HSE06": 40, "methods_agree_on_the_sign": "yes"}}, "r²SCAN+rVV10_structure_of_the_wurtzite_phase": {"cell_A": [[8.994, 0.0, 0.0], [0.0, 10.385, 0.0], [0.0, 0.0, 9.715]], "fractional_positions": {"Zn": "0.0146 0.9889 0.0017; 0.1764 0.2554 0.0036; 0.0134 0.9975 0.4966; 0.1800 0.2570 0.4962; 0.0034 0.1647 0.7434; 0.1798 0.4207 0.7578; 0.0045 0.6687 0.2350; 0.1771 0.9139 0.2565; 0.0135 0.5110 0.4905; 0.0133 0.6672 0.7714; 0.1888 0.9038 0.7470; 0.3362 0.1695 0.2425; 0.4941 0.4237 0.2402; 0.4864 0.2512 0.5066; 0.4894 0.7467 0.0019; 0.5013 0.9084 0.2495; 0.4941 0.9095 0.7509; 0.8307 0.2511 0.0152; 0.6543 0.0019 0.4903; 0.8261 0.2545 0.4767; 0.6539 0.1719 0.7548; 0.8315 0.4168 0.7590; 0.6568 0.4967 0.0040; 0.8320 0.9272 0.2328; 0.6568 0.5049 0.5017; 0.8339 0.7479 0.4924; 0.6539 0.6611 0.7501; 0.8283 0.9092 0.7703", "Be": "0.0025 0.1800 0.2559; 0.1643 0.4231 0.2458; 0.0037 0.5033 0.0181; 0.1803 0.7423 0.0045; 0.1857 0.7455 0.4977; 0.3452 0.9979 0.9979; 0.4953 0.2412 0.9955; 0.3367 0.9911 0.5059; 0.3369 0.1667 0.7536; 0.4819 0.4158 0.7537; 0.3173 0.5059 0.0002; 0.3342 0.6583 0.2482; 0.3350 0.5094 0.4899; 0.4846 0.7450 0.4908; 0.3345 0.6553 0.7316; 0.6545 0.0080 0.0105; 0.6626 0.1757 0.2390; 0.8374 0.4224 0.2513; 0.8221 0.7500 0.0171; 0.6604 0.6624 0.2541", "O": "0.0125 0.0284 0.2002; 0.1524 0.2679 0.2053; 0.0077 0.1715 0.4224; 0.1922 0.4314 0.4191; 0.0056 0.9856 0.6971; 0.1905 0.2430 0.6987; 0.0014 0.1649 0.9412; 0.1603 0.4401 0.9569; 0.0005 0.4845 0.1894; 0.1981 0.7413 0.1742; 0.0307 0.6896 0.4346; 0.1950 0.9010 0.4582; 0.0031 0.4983 0.6864; 0.1903 0.7296 0.6710; 0.0033 0.6753 0.9749; 0.1982 0.8973 0.9497; 0.3379 0.0006 0.1619; 0.5157 0.2507 0.1647; 0.3338 0.1338 0.4375; 0.4749 0.4263 0.4391; 0.3403 0.0225 0.6769; 0.4734 0.2632 0.7061; 0.3478 0.1539 0.9326; 0.4704 0.4098 0.9359; 0.3124 0.5094 0.1757; 0.4976 0.7210 0.2011; 0.3341 0.6627 0.4301; 0.4775 0.8998 0.4514; 0.3489 0.5071 0.6750; 0.4772 0.7372 0.6701; 0.3177 0.6535 0.9229; 0.5041 0.9309 0.9531; 0.6586 0.0258 0.1773; 0.8318 0.2573 0.2144; 0.6485 0.1721 0.4062; 0.8350 0.4334 0.4185; 0.6664 0.9993 0.6876; 0.8285 0.2482 0.6762; 0.6497 0.1615 0.9525; 0.8563 0.4312 0.9562; 0.6864 0.5089 0.2053; 0.8077 0.7426 0.1859; 0.6423 0.6799 0.4270; 0.8334 0.9223 0.4305; 0.6380 0.4796 0.7038; 0.8351 0.7389 0.6906; 0.6828 0.6762 0.9472; 0.8130 0.9091 0.9721"}}, "run_times": ["one phase's search with PET-MAD, and its r²SCAN+rVV10 relaxations in our DFT code, 2 runs (96 atoms): 154 to 183 s each on 8 vCPUs (Intel Xeon).", "r²SCAN+rVV10 relaxations and responses to fields and strains, for 1 phase, in our DFT code (96 atoms): 2,401 s on 16 vCPUs (Intel Xeon).", "the phases relaxed again in r²SCAN, in our DFT code, with steps from PET-MAD (96 atoms): 60 s on 8 vCPUs (Intel Xeon).", "r²SCAN relaxations and responses to fields and strains, for 1 phase, in our DFT code (96 atoms): 2,580 s on 16 vCPUs (Intel Xeon).", "the phases relaxed again in PBEsol, in our DFT code, with steps from PET-MAD (96 atoms): 70 s on 8 vCPUs (Intel Xeon).", "PBEsol relaxations and responses to fields and strains, for 1 phase, in our DFT code (96 atoms): 1,538 s on 16 vCPUs (Intel Xeon).", "the phases relaxed again in LDA, in our DFT code, with steps from PET-MAD (96 atoms): 25 s on 8 vCPUs (AMD EPYC).", "LDA relaxations and responses to fields and strains, for 1 phase, in our DFT code (96 atoms): 1,845 s on 16 vCPUs (Intel Xeon).", "HSE06 relaxations and responses to fields and strains, for 1 phase, in our DFT code (96 atoms): 5,527 s on 16 vCPUs (Intel Xeon)."]}